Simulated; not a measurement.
{"formula": "Hf3N4", "space_group": "I-43d", "property": "relaxed structure and ground state", "method": {"name": "r²SCAN+D3", "program": "dft", "in_general": "The crystal is relaxed with density functional theory in a plane-wave PAW code, using r²SCAN+D3, with spin. That is r²SCAN, a meta-GGA functional, with the D3(BJ) correction for dispersion forces. DFT starts from a learned potential's guess (PET-MAD or PET-OMat) where that lies near the starting structure, and from the starting structure too where the guess goes far. A few collinear magnetic orders are tried wherever a moment survives, and the relaxation keeps the starting symmetry unless such an order lowers it. All this is at 0 K, for perfectly ordered crystals, without zero-point energy, spin–orbit coupling or a Hubbard U. D3 adds an attraction between pairs of atoms, whose strength goes by their elements and their numbers of neighbours. It is used with Becke–Johnson damping and without its three-body term. D4 has one, but its pair terms differ too, since they depend on charges and have other fitted numbers. In the binding between layers, chains or molecules, that difference outweighed the triples in about half of 38 crystals that we compared. For some elements the pairs' strength can change abruptly with the number of neighbours, which put steps of up to 75 meV per atom in the energies of their measured crystals as we scaled the cells. Such steps turned up with Cr, Mn, Fe, Co, Ni, Ge, Mo, Tc, Ru, Pd, In, Sn, W, Re, Tl and Pb, though seldom with some of them."}, "values": {"volume_Å3_per_atom": 10.66, "density_g_per_cm3": 13.17, "formation_energy_eV_per_atom": -1.864, "band_gap_eV": 1.36, "least_direct_gap_eV": 1.36, "magnetic_order": "none"}, "structure": {"cell": {"a": 6.682}, "sites": [["Hf", "12a", 0.375, 0, 0.25], ["N", "16c", 0.066, 0.066, 0.066]], "relaxed_in": "r²SCAN+D3", "starting_structure": "a measured one from the Crystallography Open Database", "before_relaxation": {"space_group": "I-43d", "cell": {"a": 6.701}, "sites": [["Hf", "12a", 0.375, 0, 0.25], ["N", "16c", 0.063, 0.063, 0.063]]}}, "measured": ["Measured at an unlisted temperature: a = 6.701 Å (Zerr et al., Nature Materials, 2003; COD 1533300). That crystal was made under high pressure. The relaxed volume is 0.8% smaller. In the measured cell, the relaxed fractional coordinates put every atom within 0.04 Å of its measured place."], "notes_on_the_results": {"notes": ["Relaxed Hf₃N₄: space group I-43d, 14 atoms in the primitive cell, 10.66 Å³ per atom, 13.17 g/cm³", "Neighbours: Hf has 8 N (4 at 2.19 and 4 at 2.44 Å) and 12 Hf (8 at 3.13 and 4 at 3.74 Å). N has 6 Hf (3 at 2.19 and 3 at 2.44 Å).", "Formation energy: −1.864 eV per atom, from hcp Hf (space group P6_3/mmc) and N₂ molecules.", "Magnetism: no moments survive from a start with parallel spins.", "Band gap (r²SCAN+D3): 1.36 eV, direct, at Γ."]}, "run_times": {"this_calculation": ["r²SCAN+D3 single point, 2 runs (14 atoms): 7 s (4×4×4 k-mesh, spin-polarised) and 11 s (7×7×7 k-mesh) on 4 vCPUs (Intel Xeon).", "r²SCAN+D3 relaxation (14 atoms, 4×4×4 k-mesh, 6 steps): 8 s on 4 vCPUs (Intel Xeon).", "r²SCAN+D3 single point with band energies, 2 runs (14 atoms, 4×4×4 k-mesh): 7 s (bands at 2 k-points) and 11 s (bands at 32 k-points) on 4 vCPUs (Intel Xeon).", "s-dftd3, D3 dispersion energies at several volumes (14 atoms): 1 s on 4 vCPUs (AMD EPYC).", "Together these used 3.0 vCPU-minutes."]}}